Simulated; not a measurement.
{"material": "amorphous SiO₂/largely crystalline HfO₂ with an oxide layer of 75% Ta and 25% Be", "family": "dipole layers between amorphous silica and largely crystalline hafnia", "design": {"dopant": "Ta", "codopant": "Be", "share": 25}, "added_cations_1e14_per_cm2": {"Be": 1.81, "Ta": 5.44}, "method": "Learned potentials made this structure. NEP89 quenched the two films, and PET-MAD relaxed them, and then, with every mass set to 25 u, melted the middle of the stack at 5000 K, held it at 3200 K for 4.5 ps, cooled it to 1400 K in 9 ps and then to 100 K, and relaxed it. r²SCAN at 500 eV (PAW, Γ point, dipole correction) then relaxed it for up to 12 steps, towards 0.12 eV/Å. Atoms tagged 0 stayed where the potentials put them, and those tagged 2 moved as one body. The undoped stacks' and crystalline oxides' values were calculated beforehand in the DFT code, with the same PAW files. A threshold shift is the vacuum step of a blank, which is the same stack with a layer of HfO₂, less this stack's.", "check_against_measurements": "This method missed its check: for six elements, differences between mean shifts were 0.32 V off, where 0.25 was allowed and predicting no change gives 0.44. That supports a large change's direction, and not its size. The other quantities are unchecked. No measured shift was compared for Be.", "limits": "There is no silicon channel, gate metal or fixed charge, and the layer was put at the interface by hand. The potentials have no explicit long-range electrostatics. PET-MAD's energies favour large dipoles more than r²SCAN's do, so it probably exaggerates differences between layers. The slab's free faces can set its gap. The melt's height is fixed by an assumed volume for each oxide, which the added thickness mostly repeats.", "note": "This is one small glass. Its step scatters from glass to glass by 0.6 to 1.2 V, depending on the layer, so only the mean of many is a prediction. A state's shares are as the DFT code divides it among the atoms, and another division would give other shares.", "zero_of_the_shifts": "The blank only adds HfO₂ to HfO₂, which should shift nothing, yet its vacuum step lies 0.26 ± 0.05 V from that of the stack with no layer, for an unknown cause. So the zero of these shifts is unsure by about that much, and those from the blank were mostly more negative than the measured ones. This layer's mean shift is negative from the blank and positive from the stack with no layer, so the calculation doesn't show which way it moves a threshold.", "threshold_shift_of_all_cells_V": {"mean": -0.051, "standard_error": 0.069, "cells": 128, "mean_from_the_stack_with_no_layer": 0.214}, "r2SCAN": {"vacuum_step_hafnia_less_silica_eV": -1.527, "slab_gap_eV": 3.691, "highest_filled_state_shares": {"O": 0.95, "Si": 0.03, "Hf": 0.0, "Ta": 0.01, "Be": 0.01}, "lowest_empty_state_shares": {"O": 0.33, "Si": 0.01, "Hf": 0.04, "Ta": 0.62, "Be": 0.01}, "threshold_shift_V": 0.5, "largest_force_left_eV_per_angstrom": 0.04, "dopants": {"Be": {"effective_coordination_number": 2.97, "oxygen_bond_angstrom": 1.523, "share_of_its_oxygens_on_Si": 0.17, "share_of_its_oxygens_on_Hf": 0.5}, "Ta": {"effective_coordination_number": 4.55, "oxygen_bond_angstrom": 1.914, "share_of_its_oxygens_on_Si": 0.25, "share_of_its_oxygens_on_Hf": 0.54}}, "Si_O_Si_bridges": 44, "oxygens_on_one_Si": 8, "O_O_bonds": 0}, "structure_from_the_learned_potentials": {"cell_angstrom": [10.5, 10.5, 29.0], "elements": "O Si O Si O O O O O O Si O Si O O O O Si O Si O O O Si O O Si O O O O Si Si Si O O Si O Si O O O O O O O Si Si Si O Si O Si Si O Si O O O O Si O Si Si O O O O O O Si O O Hf O O O O O O O Hf O O Hf O O Hf Hf Hf Hf O O O O O Hf O O O O O Hf O Hf Hf Hf O Hf O Hf Hf O O O Hf O Hf Hf O O O O Hf O O O O O O Hf O O Hf O O Hf O O Hf Hf O O O O O Ta Be O O O Ta Ta O O Ta O Ta O Ta O O O O O O O O Be", "tags": "1000110001011011010110111001100111110001110011100010011110000100000001001121121222111222111222112121122121211221121121122122122221122211211222111111111111111111111111111", "positions_angstrom": [[1.163, 3.17, 10.276], [8.499, 0.38, 6.39], [6.005, 5.307, 7.982], [9.253, 5.872, 6.925], [8.837, 6.346, 13.007], [7.094, 3.548, 9.71], [2.183, 1.842, 8.171], [8.112, 10.235, 7.833], [0.698, 2.908, 6.251], [6.435, 9.172, 9.727], [9.8, 2.844, 7.098], [10.186, 5.213, 9.778], [0.994, 1.923, 9.275], [5.594, 0.103, 7.364], [3.408, 4.334, 12.256], [8.932, 1.645, 10.84], [1.512, 9.627, 7.84], [6.12, 9.041, 11.343], [10.091, 1.973, 8.434], [9.372, 6.596, 9.799], [4.546, 4.332, 9.873], [7.318, 10.379, 5.378], [6.648, 1.101, 9.606], [3.645, 5.17, 10.948], [6.79, 10.108, 12.413], [7.854, 5.862, 6.093], [1.434, 7.113, 6.076], [6.817, 2.4, 12.016], [2.943, 8.476, 9.713], [1.994, 0.681, 5.81], [9.397, 4.352, 7.464], [0.352, 8.463, 12.115], [10.195, 0.854, 11.482], [0.889, 4.691, 10.682], [0.297, 8.309, 13.744], [4.526, 9.182, 11.632], [5.011, 2.874, 6.175], [5.503, 6.865, 5.875], [4.252, 7.87, 5.883], [7.951, 6.262, 10.504], [1.985, 8.381, 11.991], [0.868, 0.726, 10.355], [9.069, 6.907, 8.189], [4.816, 9.271, 5.167], [10.222, 7.579, 10.836], [4.138, 6.699, 11.281], [7.498, 6.341, 12.051], [2.5, 8.381, 8.231], [2.096, 2.129, 6.566], [8.59, 2.023, 6.368], [3.368, 8.13, 11.205], [5.71, 4.23, 5.594], [5.738, 3.947, 8.859], [9.914, 5.209, 13.418], [6.649, 7.694, 12.088], [7.408, 2.171, 10.54], [2.201, 5.515, 10.274], [1.685, 7.072, 7.696], [0.053, 6.23, 5.957], [9.991, 10.393, 6.084], [1.025, 9.971, 6.31], [6.664, 5.096, 12.672], [6.66, 10.376, 8.546], [6.28, 5.552, 6.382], [3.852, 8.416, 7.35], [5.303, 1.534, 5.293], [3.381, 3.003, 6.141], [5.571, 2.79, 7.72], [1.128, 8.597, 5.481], [0.106, 1.621, 12.883], [5.718, 0.02, 5.741], [2.946, 6.941, 5.39], [3.812, 5.535, 17.376], [8.117, 7.474, 16.929], [6.356, 9.201, 22.013], [2.836, 3.714, 18.833], [8.714, 5.536, 17.206], [6.353, 3.954, 22.014], [2.764, 7.574, 15.699], [8.106, 3.628, 23.825], [8.105, 8.88, 23.826], [4.603, 5.069, 22.308], [4.178, 2.45, 16.498], [1.127, 5.49, 17.625], [9.846, 5.456, 19.131], [9.854, 9.202, 22.01], [1.112, 1.186, 23.773], [8.104, 10.317, 22.3], [6.162, 1.085, 19.732], [0.24, 8.925, 18.661], [7.812, 3.622, 17.267], [9.857, 1.228, 21.819], [4.606, 1.186, 23.772], [2.852, 3.955, 22.015], [9.498, 7.394, 18.88], [4.997, 3.199, 13.906], [4.606, 10.316, 22.301], [4.669, 10.271, 20.12], [1.103, 3.626, 23.833], [6.529, 2.141, 18.048], [3.169, 0.817, 18.189], [6.355, 6.478, 21.823], [2.854, 7.732, 23.404], [9.148, 3.385, 18.905], [2.854, 2.479, 23.4], [2.715, 1.931, 19.834], [9.855, 2.482, 23.401], [0.917, 2.511, 20.131], [1.116, 8.98, 15.463], [1.1, 8.879, 23.827], [1.104, 5.067, 22.307], [9.737, 1.672, 19.737], [6.332, 4.8, 18.21], [2.857, 1.232, 21.813], [6.978, 7.74, 18.486], [2.72, 5.865, 19.302], [4.6, 3.626, 23.828], [6.336, 6.263, 19.652], [3.156, 9.298, 19.018], [9.858, 3.951, 22.014], [8.098, 1.189, 23.77], [4.563, 5.308, 20.152], [1.111, 6.439, 23.777], [1.103, 10.318, 22.3], [8.062, 5.405, 20.186], [2.859, 6.482, 21.82], [2.853, 9.207, 22.018], [9.854, 6.478, 21.823], [8.106, 6.438, 23.778], [1.762, 9.308, 17.447], [4.688, 3.614, 18.072], [6.353, 1.229, 21.814], [4.606, 8.876, 23.826], [6.356, 7.73, 23.405], [7.75, 9.069, 15.331], [8.043, 0.46, 20.162], [9.855, 7.734, 23.402], [1.397, 10.291, 20.042], [1.783, 7.756, 19.421], [6.353, 2.481, 23.398], [8.107, 5.068, 22.305], [4.605, 6.436, 23.782], [1.018, 5.238, 20.207], [4.761, 2.524, 19.878], [10.454, 0.402, 15.447], [9.139, 3.818, 13.819], [6.741, 3.451, 13.626], [3.761, 4.105, 13.675], [0.47, 4.874, 12.249], [4.224, 7.504, 18.8], [7.045, 3.812, 15.479], [3.905, 0.587, 16.323], [1.529, 4.936, 15.834], [0.232, 5.735, 14.738], [0.868, 3.208, 15.419], [4.337, 7.335, 16.772], [5.46, 0.319, 15.118], [9.993, 2.109, 14.611], [9.118, 2.205, 16.446], [7.038, 10.372, 14.273], [10.015, 8.418, 16.658], [4.424, 9.359, 17.183], [2.563, 0.054, 15.219], [3.059, 4.809, 14.869], [9.936, 0.347, 18.22], [9.964, 9.826, 11.912], [8.031, 1.475, 14.22], [6.014, 7.104, 16.083], [9.787, 0.851, 16.805]]}, "structure_after_r2SCAN": {"cell_angstrom": [10.5, 10.5, 29.0], "elements": "O Si O Si O O O O O O Si O Si O O O O Si O Si O O O Si O O Si O O O O Si Si Si O O Si O Si O O O O O O O Si Si Si O Si O Si Si O Si O O O O Si O Si Si O O O O O O Si O O Hf O O O O O O O Hf O O Hf O O Hf Hf Hf Hf O O O O O Hf O O O O O Hf O Hf Hf Hf O Hf O Hf Hf O O O Hf O Hf Hf O O O O Hf O O O O O O Hf O O Hf O O Hf O O Hf Hf O O O O O Ta Be O O O Ta Ta O O Ta O Ta O Ta O O O O O O O O Be", "tags": "1000110001011011010110111001100111110001110011100010011110000100000001001121121222111222111222112121122121211221121121122122122221122211211222111111111111111111111111111", "positions_angstrom": [[1.133, 3.154, 10.279], [8.499, 0.38, 6.39], [6.005, 5.307, 7.982], [9.253, 5.872, 6.925], [8.648, 6.237, 12.929], [7.096, 3.558, 9.69], [2.183, 1.842, 8.171], [8.112, 10.235, 7.833], [0.698, 2.908, 6.251], [6.364, 9.166, 9.691], [9.8, 2.844, 7.098], [10.056, 5.121, 9.797], [0.991, 1.913, 9.276], [5.594, 0.103, 7.364], [3.219, 4.179, 12.067], [8.906, 1.681, 10.803], [1.512, 9.627, 7.84], [6.01, 9.0, 11.289], [10.091, 1.973, 8.434], [9.279, 6.522, 9.769], [4.515, 4.36, 9.82], [7.318, 10.379, 5.378], [6.631, 1.102, 9.569], [3.53, 5.133, 10.866], [6.671, 10.08, 12.334], [7.854, 5.862, 6.093], [1.434, 7.113, 6.076], [6.678, 2.318, 11.908], [2.895, 8.421, 9.723], [1.994, 0.681, 5.81], [9.397, 4.352, 7.464], [0.205, 8.427, 11.988], [10.134, 0.837, 11.442], [0.816, 4.668, 10.664], [-0.035, 8.178, 13.566], [4.424, 9.132, 11.625], [5.011, 2.874, 6.175], [5.503, 6.865, 5.875], [4.252, 7.87, 5.883], [7.828, 6.231, 10.415], [1.848, 8.376, 11.979], [0.852, 0.724, 10.363], [9.069, 6.907, 8.189], [4.816, 9.271, 5.167], [10.133, 7.516, 10.749], [3.98, 6.637, 11.346], [7.34, 6.275, 11.95], [2.5, 8.381, 8.231], [2.096, 2.129, 6.566], [8.59, 2.023, 6.368], [3.251, 8.086, 11.232], [5.71, 4.23, 5.594], [5.738, 3.947, 8.859], [9.771, 5.153, 13.353], [6.531, 7.648, 12.016], [7.388, 2.165, 10.488], [2.096, 5.511, 10.172], [1.685, 7.072, 7.696], [0.053, 6.23, 5.957], [9.991, 10.393, 6.084], [1.025, 9.971, 6.31], [6.444, 5.033, 12.48], [6.66, 10.376, 8.546], [6.28, 5.552, 6.382], [3.852, 8.416, 7.35], [5.303, 1.534, 5.293], [3.381, 3.003, 6.141], [5.571, 2.79, 7.72], [1.128, 8.597, 5.481], [-0.05, 1.538, 12.892], [5.718, 0.02, 5.741], [2.946, 6.941, 5.39], [3.134, 5.375, 17.041], [7.607, 7.426, 16.769], [5.764, 9.019, 21.732], [2.235, 3.512, 18.503], [8.19, 5.497, 17.078], [5.761, 3.772, 21.734], [2.338, 7.445, 15.448], [7.514, 3.446, 23.545], [7.513, 8.697, 23.546], [4.011, 4.886, 22.027], [3.672, 2.341, 16.266], [0.58, 5.483, 17.498], [9.263, 5.443, 18.968], [9.262, 9.02, 21.729], [0.52, 1.004, 23.492], [7.512, 10.135, 22.019], [5.58, 0.925, 19.454], [-0.263, 8.822, 18.428], [7.33, 3.582, 17.103], [9.265, 1.045, 21.538], [4.014, 1.004, 23.492], [2.26, 3.773, 21.734], [8.896, 7.389, 18.713], [4.769, 3.076, 13.752], [4.014, 10.134, 22.02], [4.136, 10.068, 19.869], [0.511, 3.444, 23.552], [5.997, 2.091, 17.835], [2.714, 0.647, 17.932], [5.763, 6.296, 21.543], [2.262, 7.55, 23.124], [8.61, 3.357, 18.739], [2.262, 2.297, 23.119], [2.121, 1.747, 19.552], [9.263, 2.299, 23.12], [0.336, 2.323, 19.91], [0.645, 8.888, 15.289], [0.508, 8.697, 23.546], [0.512, 4.884, 22.027], [9.125, 1.601, 19.502], [5.73, 4.743, 17.892], [2.265, 1.05, 21.532], [6.388, 7.664, 18.275], [2.097, 5.714, 19.046], [4.008, 3.444, 23.548], [5.716, 6.154, 19.379], [2.662, 9.117, 18.758], [9.266, 3.769, 21.733], [7.506, 1.007, 23.49], [3.98, 5.089, 19.84], [0.519, 6.256, 23.496], [0.511, 10.136, 22.019], [7.438, 5.301, 19.926], [2.267, 6.3, 21.54], [2.261, 9.024, 21.737], [9.262, 6.296, 21.542], [7.514, 6.256, 23.498], [1.292, 9.176, 17.226], [4.151, 3.47, 17.889], [5.761, 1.046, 21.534], [4.014, 8.693, 23.546], [5.764, 7.548, 23.124], [7.32, 9.095, 15.3], [7.452, 0.337, 19.887], [9.263, 7.552, 23.122], [0.933, 10.154, 19.758], [1.26, 7.627, 19.205], [5.761, 2.298, 23.117], [7.514, 4.886, 22.025], [4.013, 6.253, 23.502], [0.45, 5.052, 19.976], [4.166, 2.337, 19.655], [10.0, 0.291, 15.336], [8.973, 3.744, 13.675], [6.5, 3.404, 13.469], [3.505, 3.937, 13.494], [0.385, 4.878, 12.224], [3.707, 7.293, 18.524], [6.817, 3.895, 15.264], [3.45, 0.478, 16.069], [1.355, 4.837, 15.795], [0.024, 5.64, 14.713], [0.578, 3.112, 15.425], [3.887, 7.218, 16.507], [5.033, 0.269, 14.906], [9.712, 2.097, 14.56], [8.732, 2.162, 16.355], [6.695, 10.392, 14.188], [9.552, 8.285, 16.469], [3.946, 9.199, 16.92], [2.109, -0.056, 14.977], [2.717, 4.616, 14.605], [9.404, 0.223, 18.046], [9.846, 9.792, 11.746], [7.673, 1.507, 14.156], [5.56, 6.984, 15.804], [9.291, 0.751, 16.642]]}, "run_times": ["melt and quench of 2 cells with the learned potential PET-MAD, 64 runs (169 atoms): 2,091 to 5,476 s each on 4 vCPUs (AMD EPYC, Intel Xeon).", "r²SCAN relaxation, 128 runs (169 atoms): 141 to 1,250 s each on 16 vCPUs (AMD EPYC, Intel Xeon).", "HSE06 single point, 4 runs (169 atoms): 439 to 1,078 s each on 16 vCPUs (AMD EPYC, Intel Xeon)."]}